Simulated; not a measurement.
{"formula": "PbS", "space_group": "Fm-3m", "property": "a dopant's or impurity's charge states, levels and formation energy", "of": {"defect": "C on Pb's site"}, "series": ["Guests on Pb's site in PbS (Fm-3m)", "C on Pb's site in different crystals"], "results": {"r²SCAN+rVV10": {"method": {"name": "r²SCAN+rVV10 supercell at one k-point, searched from several starting structures in PBEsol, corrected for its size, and set against HSE06's band edges", "program": "VASP 6.6.1 for the supercells and the alignment of the band edges, and our DFT code for the host's permittivities, gap in HSE06 and competing phases, with our own scripts for the search, the relaxations and the size correction", "known_error": "As it's run here, against 16 measured levels of s and p elements on a site (12 in Si or Ge), this method was 0.09 eV off on average, or 7% of the gap (34% at worst), where guessing mid-gap is 31% off. That passed our mark. It gave no value for 2 more. For impurities of all sorts it missed our pass mark in Ge, since it lacked over a fifth of the levels and it often mistook the change from one guest to another: 29 levels were 24% of the gap off on average, and mostly too high. The tests of the method as it's run here weren't blind: the calculation, and our rules for which values count, were refined after results on those cases had been seen, though nothing was fitted to them. Formation energies were checked only for 8 interstitial 3d metals in Si, and were 0.43 eV (16%) from measured ones on average, and mostly too low.", "formation_energies": "They are VASP's, and aren't shifted to our DFT code's, since no repeat in that code gave one. Only one of the host's elements is set by our DFT code's formation energy of the host. VASP's PAW files here are lighter, and on 247 binary compounds such files' formation energies differed from our DFT code's by 2% on average, but by up to 0.6 eV an ion in oxides."}, "values": {"stable_charges": null, "transition_levels": null, "formation_energy_with_fermi_level_at_valence_band_top_eV": null, "formation_energy_with_fermi_level_in_mid_gap_eV": null}}, "HSE06": {"method": {"name": "HSE06 supercell at one k-point, with the atoms relaxed from where r²SCAN+rVV10 left them after a search in PBEsol, and corrected for its size", "program": "Our DFT code, after the semilocal runs in VASP 6.6.1, with our own scripts for the search, the relaxations and the size correction", "known_error": "As it's run here, against 18 measured levels of s and p elements on a site (13 in Si or Ge), this method was 0.08 eV off on average, or 9% of the gap (36% at worst), and mostly too high, where guessing mid-gap is 32% off. That passed our mark. For impurities of all sorts it missed our pass mark in Ge, since it lacked over a fifth of the levels and it often mistook the change from one guest to another: 30 levels were 24% of the gap off on average, and mostly too high. The tests of the method as it's run here weren't blind: the calculation, and our rules for which values count, were refined after results on those cases had been seen, though nothing was fitted to them."}, "values": {"stable_charges": null, "transition_levels": null}}, "DD-RSH-CAM": {"method": {"name": "DD-RSH-CAM supercell at one k-point, with the atoms relaxed from where r²SCAN+rVV10 left them after a search in PBEsol, and corrected for its size", "program": "Our DFT code, after the semilocal runs in VASP 6.6.1, with our own scripts for the search, the relaxations and the size correction", "known_error": "As it's run here, against 16 measured levels of s and p elements on a site (13 in Si or Ge), this method was 0.10 eV off on average, or 10% of the gap (42% at worst), and mostly too high, where guessing mid-gap is 31% off. That passed our mark. It gave no value for 2 more. For impurities of all sorts it missed our pass mark in Ge, since it lacked over a fifth of the levels and it often mistook the change from one guest to another: 30 levels were 23% of the gap off on average, and mostly too high. The tests of the method as it's run here weren't blind: the calculation, and our rules for which values count, were refined after results on those cases had been seen, though nothing was fitted to them."}, "values": {"stable_charges": null, "transition_levels": null}}}, "agreement": "No functional gave this defect settled charges or levels, so there are none to compare.", "explaining_quantities": {"about": "These are for the first supercell, and the charges that came out stable, except those whose energy is only an estimate. Each functional relaxes from the last one's structure, and stops once it's predicted to gain under 8 meV more (16 in r²SCAN, after its first step), so distances may be a few hundredths of an Å off its own minimum, or still the last one's. One k-point can split bonds that should be equal, by as much as 6% for a soft centre in a narrow gap, and so a splitting of that size doesn't show a real distortion. A guest's move off its site may be false too. Orbitals are Kohn–Sham ones at the supercell's one k-point, which misses the band edges, and count from that functional's own valence-band top with no correction for the cell's charge, so they aren't transition levels. The nearest atoms needn't all be bonded.", "host_band_edges_on_r²SCAN+rVV10's_structure_with_the_mean_potentials_aligned": {"r²SCAN+rVV10": {"valence_band_top_eV": 0.0, "conduction_band_bottom_eV": 0.6}, "HSE06": {"valence_band_top_eV": -0.15, "conduction_band_bottom_eV": 0.66}}, "r²SCAN+rVV10": {"moments_and_shares": "within VASP's atomic spheres", "nearest_atoms_of_the_replaced_atom_Å": {"S": [2.97, 2.97, 2.97, 2.97, 2.97, 2.97]}, "by_charge": {"+2": {"is_settled": false, "nearest_atoms_Å": {"S": [1.71, 1.72, 1.72], "Pb": [3.35, 3.36, 3.39]}, "guest_off_its_site_Å": 1.41, "largest_move_of_a_host_atom_Å": 0.77, "the_cell's_moment_μB": 0, "highest_filled_orbital": {"eV": -0.45, "percent_on_the_guest": 0}, "lowest_empty_orbital": {"eV": 0.71, "percent_on_the_guest": 24}}}}, "HSE06": {"moments_and_shares": "Hirshfeld's and Voronoi's, in our DFT code", "nearest_atoms_of_the_replaced_atom_Å": {"S": [2.97, 2.97, 2.97, 2.97, 2.97, 2.97]}, "by_charge": {"+2": {"is_settled": false, "nearest_atoms_Å": {"S": [1.7, 1.71, 1.71], "Pb": [3.35, 3.35, 3.38]}, "guest_off_its_site_Å": 1.43, "largest_move_of_a_host_atom_Å": 0.77, "the_cell's_moment_μB": 0, "highest_filled_orbital": {"eV": -0.51, "percent_on_the_guest": 0}, "lowest_empty_orbital": {"eV": 1.07, "percent_on_the_guest": 9}}}}, "DD-RSH-CAM": {"moments_and_shares": "Hirshfeld's and Voronoi's, in our DFT code", "nearest_atoms_of_the_replaced_atom_Å": {"S": [2.97, 2.97, 2.97, 2.97, 2.97, 2.97]}, "by_charge": {"+2": {"is_settled": false, "nearest_atoms_Å": {"S": [1.7, 1.71, 1.71], "Pb": [3.34, 3.34, 3.38]}, "guest_off_its_site_Å": 1.42, "largest_move_of_a_host_atom_Å": 0.77, "the_cell's_moment_μB": 0, "highest_filled_orbital": {"eV": -0.55, "percent_on_the_guest": 0}, "lowest_empty_orbital": {"eV": 0.88, "percent_on_the_guest": 6}}}}}, "structure": {"host": {"relaxed_in": "r²SCAN+rVV10", "relaxed_by": "our DFT code", "cell": {"a": 5.942}, "sites": [["Pb", "4a", 0, 0, 0], ["S", "4b", 0.5, 0.5, 0.5]], "starting_structure": "a measured one from the Crystallography Open Database"}, "defect_in_r²SCAN+rVV10": {"supercell_vectors_Å": [[8.913, 0.0, -8.913], [0.0, 8.913, -8.913], [8.913, 8.913, 0.0]], "the_16_nearest_atoms_from_the_guest_by_charge_Å": {"+2, not settled": [["S", -0.68, 1.41, -0.69], ["S", 1.45, -0.65, -0.67], ["S", -0.66, -0.65, 1.45], ["Pb", -0.81, 2.29, 2.3], ["Pb", 2.3, 2.3, -0.81], ["Pb", 2.32, -0.84, 2.32], ["S", 2.16, 2.17, 2.15], ["S", -0.8, -0.8, -3.96], ["S", -3.97, -0.8, -0.8], ["S", -0.83, -4.01, -0.83], ["Pb", 2.11, -3.83, -0.78], ["Pb", -0.77, -3.83, 2.11], ["Pb", -3.82, -0.81, 2.14], ["Pb", 2.15, -0.81, -3.82], ["Pb", -3.85, 2.11, -0.79], ["Pb", -0.79, 2.12, -3.85]]}}}, "notes": {"on all the methods": ["Charges from +2 to −2 were calculated, in a supercell of 54 atoms whose images lie 12.6 Å apart. There, at one mean-value k-point, away from Γ, VASP relaxed 81 defect structures with PBEsol, and then, with r²SCAN+rVV10, the best at each charge that the defect held. A relaxation stops, often at its first step in the second functional, once it is predicted to gain under 4 meV more in the first or 8 meV in the second (16 after its first step), and that gain is counted. One that runs out of steps may have up to 50 meV left. The size correction (after Kumagai and Oba) uses a static permittivity of over 200. Of the structures in PBEsol, 48 began from random distortions, at charges of +2, 0, −1 and −2, and 17 of these came to no usable end. Where PBEsol left other forms near the best there, the lowest few were relaxed in r²SCAN+rVV10 too. Last, eight in PBEsol began from the best structure of a nearby charge. That stage, with its finds carried to nearby charges, lowered the first supercell's own state by 0.31 eV at +1 and 0.23 eV at 0.", "No sure result came of the search for a distortion that traps a hole at a charge of 0, so a lower state at a charge of +1 may have been missed.", "An electron that might trap itself beside it wasn't sought.", "Only the nearest neighbours are listed, so longer bonds may be left out.", "Every value leaves out spin–orbit coupling, which in r²SCAN+rVV10 narrows the host's gap by 0.48 eV (82%).", "The host was relaxed with its symmetry kept. On a coarser k-mesh that both codes took, VASP's gap with the supercell's PAW files differs from our DFT code's in HSE06 by +0.011 eV (+1.4%), and in DD-RSH-CAM by +0.051 eV (+8.7%). The conduction-band bottom is set by our DFT code's gap, so depths below it from VASP's cells would change by as much against VASP's own.", "DD-RSH-CAM's share of exact exchange comes from the electronic permittivity in r²SCAN, and wasn't made self-consistent. Fitted to the screening in the random-phase approximation on r²SCAN's bands, its inverse range is 1.22 Å⁻¹.", "Spin–orbit coupling closes the host's gap in r²SCAN, or nearly does, and may invert its bands, so that gap's change may understate how far the edges move.", "The search can still miss a lower structure. In 91 settled defects of a random sample, twelve further random starting structures at each charge that they held lowered the least energy at some Fermi level by over 0.1 eV in 11, in r²SCAN's first supercell. The median of those falls was 0.4 eV (17% of the gap), and the largest 1.9 eV. Counting unstable charges too, 27 of 424 states fell by over 0.1 eV. This record's values include no such further random structures.", "At a charge of +1 and 0, the stage with random starts replaced the search's earlier state, for a gain of under 0.5 eV. That earlier state didn't go on to any larger supercell or hybrid, where it could be the lower. ", "These energies are the first supercell's alone, at one k-point. ", "To scale any error here, 0.1 eV is 12% of this crystal's gap in HSE06. The tests and other runs of ours that the methods' notes cite mostly used earlier builds of the programs."], "on r²SCAN+rVV10": ["The band edges are HSE06's, by our DFT code, 0.8 eV apart, with the top placed by VASP. Aligned by the mean electrostatic potential, HSE06's valence-band top lies 0.15 eV below r²SCAN+rVV10's, and its conduction-band bottom 0.06 eV above r²SCAN+rVV10's, whose gap is 0.60 eV with the supercell's settings. Unless it is said below, a deep level stays put while those edges move, so its depth changes by that edge's shift.", "The defect's levels aren't settled, since no sure result came of the search for a distortion that traps a hole at the neutral defect.", "What follows is what came out all the same, and none of it is settled. As the Fermi level rises through the gap, the defect's charge goes from +2 to +1, then 0. (+2/+1) is shallow: no deeper state of its electron was found, and a hydrogen-like model with a calculated band mass of 0.19 free-electron masses binds it by under 0.01 eV. (+1/0) is shallow: no deeper state of its electron was found, and a hydrogen-like model with a calculated band mass of 0.19 free-electron masses binds it by under 0.01 eV.", "At a charge of +2, it has 3 S at 1.72 Å, where Pb had 6 S at 2.97 Å (of which 3 S are now 4.12 to 4.18 Å away), and lies 1.4 Å off the site, and 3 S atoms have moved 0.7 to 0.8 Å towards the defect's site.", "At a charge of −2 it can rearrange, but the best such structure that was found misses being stable by 0.16 eV where it comes nearest: it has 2 S at 1.78 Å, where Pb had 6 S at 2.97 Å (of which 4 S are now 3.63 to 5.34 Å away), and lies 2.5 Å off the site, and one S atom has moved 0.8 Å towards the defect's site.", "Formation energy, not settled: 2.79 eV with the Fermi level in mid-gap (1.98 eV at the valence-band top and 3.59 eV at the conduction-band bottom), under the conditions of growth that favour the defect most, with chemical potentials, counted from the elements at 0 K, of 0.00 eV for C and −1.34 eV for Pb, in equilibrium with elemental C and elemental S.", "The chemical potentials rest on energies at 0 K in r²SCAN+rVV10, by our DFT code, of the elements, the host and any competing phases, each relaxed within its symmetry and searched for lower magnetic states in small cells. Those phases were picked from lists of known and predicted crystals by earlier calculations and learned potentials' estimates, so one may have been missed. Unmeasured cells that seem to be only the host with a little of the guest weren't counted."], "on HSE06": ["The defect's levels aren't settled, since no sure result came of the search for a distortion that traps a hole at the neutral defect. What follows is what came out all the same, and none of it is settled.", "Our DFT code then relaxed the perfect cell and seven of the defect's structures in HSE06, on the same lattice but without dispersion forces. The perfect cell's atoms hardly moved. The valence-band top is the perfect cell's highest level, moved by HSE06's step from its k-point to the true top, and the gap of 0.8 eV is HSE06's by our DFT code.", "At each structure's end our DFT code searched for a lower electronic state, with the net spin free. The atoms were held in that search, so it can miss a state that is lower only once they have moved. For the states that count it found none more than 0.03 eV lower.", "As the Fermi level rises through the gap, the defect's charge goes from +2 to +1, then 0. (+2/+1) is shallow: no deeper state of its electron was found, and a hydrogen-like model with a calculated band mass of 0.19 free-electron masses binds it by under 0.01 eV. (+1/0) is shallow: no deeper state of its electron was found, and a hydrogen-like model with a calculated band mass of 0.19 free-electron masses binds it by under 0.01 eV.", "Counting from the valence-band top, the study from r²SCAN+rVV10's energies, in the same gap, has (+2/+1) shallow, under 0.01 eV from the conduction-band bottom by a hydrogen-like model; (+1/0) shallow, under 0.01 eV from the conduction-band bottom by a hydrogen-like model.", "At a charge of +2, it has 3 S at 1.71 Å, where Pb had 6 S at 2.97 Å (of which 3 S are now 4.18 to 4.23 Å away), and lies 1.4 Å off the site, and 3 S atoms have moved 0.7 to 0.8 Å towards the defect's site.", "At a charge of −2 it can rearrange, but the best such structure that was found misses being stable by 0.22 eV where it comes nearest: it has 2 S at 1.78 Å, where Pb had 6 S at 2.97 Å (of which 4 S are now 3.64 to 5.36 Å away), and lies 2.5 Å off the site, and one S atom has moved 0.8 Å towards the defect's site.", "The defect's own relaxation in HSE06 gained 0.05 eV at +2, 0.04 eV at +1, 0.05 eV at 0, 0.04 eV at −1 and 0.04 eV at −2."], "on DD-RSH-CAM": ["The defect's levels aren't settled, since no sure result came of the search for a distortion that traps a hole at the neutral defect. What follows is what came out all the same, and none of it is settled.", "Our DFT code then relaxed the perfect cell and seven of the defect's structures in DD-RSH-CAM, on the same lattice but without dispersion forces. The perfect cell's atoms hardly moved. The valence-band top is the perfect cell's highest level, moved by DD-RSH-CAM's step from its k-point to the true top, and the gap of 0.6 eV is DD-RSH-CAM's by our DFT code. DD-RSH-CAM's share of exact exchange falls from 100% at short range to 7% at long range, which is the inverse of the crystal's electronic permittivity, and is half way between at 0.4 Å.", "At each structure's end our DFT code searched for a lower electronic state, with the net spin free. The atoms were held in that search, so it can miss a state that is lower only once they have moved. For the states that count it found none more than 0.03 eV lower.", "As the Fermi level rises through the gap, the defect's charge goes from +2 to +1, then 0. (+2/+1) is shallow: no deeper state of its electron was found, and a hydrogen-like model with a calculated band mass of 0.19 free-electron masses binds it by under 0.01 eV. (+1/0) is shallow: no deeper state of its electron was found, and a hydrogen-like model with a calculated band mass of 0.19 free-electron masses binds it by under 0.01 eV.", "Counting from the valence-band top, the study from r²SCAN+rVV10's energies, in HSE06's gap of 0.8 eV, has (+2/+1) shallow, under 0.01 eV from the conduction-band bottom by a hydrogen-like model; (+1/0) shallow, under 0.01 eV from the conduction-band bottom by a hydrogen-like model.", "At a charge of +2, it has 3 S at 1.71 Å, where Pb had 6 S at 2.97 Å (of which 3 S are now 4.18 to 4.23 Å away), and lies 1.4 Å off the site, and 3 S atoms have moved 0.8 Å towards the defect's site.", "At a charge of 0 it can rearrange, but the best such structure that was found misses being stable by 0.50 eV where it comes nearest: it has 2 S at 1.67 to 1.70 Å, where Pb had 6 S at 2.97 Å (of which 4 S are now 3.17 to 4.85 Å away), and lies 1.9 Å off the site, and one S atom has moved 1.4 Å towards the defect's site.", "The defect's own relaxation in DD-RSH-CAM gained 0.04 eV at +2, 0.02 eV at +1, 0.03 eV at 0, 0.03 eV at −1 and 0.02 eV at −2."]}, "run_times": ["HSE06 single point, with a search for lower states, in our DFT code (54 atoms): 231 s on 8 vCPUs (AMD EPYC).", "HSE06 relaxation, with a search for lower states, in our DFT code, 8 runs (54 atoms): 129 to 2,482 s each on 8 vCPUs (AMD EPYC, Intel Xeon).", "HSE06 band edges of the host in our DFT code (2 atoms): 14 s on 16 vCPUs (Intel Xeon).", "DD-RSH-CAM single point, with a search for lower states, in our DFT code (54 atoms): 337 s on 8 vCPUs (Intel Xeon).", "DD-RSH-CAM relaxation, with a search for lower states, in our DFT code, 8 runs (54 atoms): 264 to 5,457 s each on 8 vCPUs (AMD EPYC, Intel Xeon).", "DD-RSH-CAM band edges of the host in our DFT code (2 atoms): 18 s on 16 vCPUs (Intel Xeon)."]}